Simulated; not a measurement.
{"formula": "ZrTiAl", "space_group": "Cmcm", "property": "magnetic ordering temperature, exchange couplings and magnons", "method": {"name": "r²SCAN linear response, with a classical Monte Carlo", "program": "The DFT code and UppASD 6.0.2"}, "notes": ["The spins are turned slightly, with all the electrons free to relax, and the energy is mapped on E = −Σ J e·e over pairs of unit vectors, so a positive J favours parallel spins.", "The model leaves out anisotropy, which can hold a collinear order against a small gain.", "The Curie–Weiss temperature is much rougher than an ordering temperature, and can have the wrong sign where couplings compete.", "A coupling's neighbours are the number of such pairs that an atom of its first site has, on average."], "caution": "Some of these results are doubtful; see the notes after them.", "structure": {"cell": {"a": 3.822, "b": 13.583, "c": 4.323}, "sites": [["Zr", "4c", 0, 0.0819, 0.25], ["Ti", "4c", 0, 0.7518, 0.25], ["Al", "4c", 0, 0.4018, 0.25]], "relaxed_in": "r²SCAN", "starting_structure": "a calculated one from the Alexandria database"}, "values": {"neel_temperature_K": null, "mean_field_temperature_K": null, "curie_weiss_temperature_K": 28, "model_keeps_the_order": false, "magnon_bandwidth_meV": null, "mean_spins_with_what_they_induce_μB": {"Ti": 0.5}, "chief_couplings": [{"pair": "Ti–Ti", "distance_Å": 2.89, "neighbours": 2, "spins": "opposed", "J_meV": 4.7}, {"pair": "Ti–Ti", "distance_Å": 2.89, "neighbours": 2, "spins": "parallel", "J_meV": 2.84}, {"pair": "Ti–Ti", "distance_Å": 3.82, "neighbours": 2, "spins": "opposed", "J_meV": -4.03}, {"pair": "Ti–Ti", "distance_Å": 4.32, "neighbours": 2, "spins": "parallel", "J_meV": 0.31}, {"pair": "Ti–Ti", "distance_Å": 5.77, "neighbours": 4, "spins": "opposed", "J_meV": -0.93}, {"pair": "Ti–Ti", "distance_Å": 6.13, "neighbours": 2, "spins": "opposed", "J_meV": 0.67}, {"pair": "Ti–Ti", "distance_Å": 6.13, "neighbours": 2, "spins": "parallel", "J_meV": 0.25}, {"pair": "Ti–Ti", "distance_Å": 7.06, "neighbours": 2, "spins": "parallel", "J_meV": 0.82}, {"pair": "Ti–Ti", "distance_Å": 7.06, "neighbours": 2, "spins": "opposed", "J_meV": 0.24}, {"pair": "Ti–Ti", "distance_Å": 9.36, "neighbours": 2, "spins": "opposed", "J_meV": -1.15}]}, "ground_state": {"method": "r²SCAN", "program": "dft", "energy_above_hull_meV_per_atom": 57, "magnetic_order": "antiferromagnetic"}, "notes_on_the_results": {"notes": ["In this calculation it is a metal. The moment on Zr (0.11 μB) counts as induced, and not as a spin. Induced moments are by Hirshfeld's partitioning.", "All of one atom's couplings add up to: Ti +15.2 meV. In such a sum each counts as positive where it favours this order. The model fades them out between 12 and 24 Å, and each sum is of the faded ones, though the chief couplings are given whole. Couplings that aren't listed change these sums markedly. Pairs that the crystal's symmetry relates have different couplings in this order, which no Heisenberg model on a rigid lattice would give. One cause may be that the order strains the cell, so that the pairs' lengths differ from those listed by up to 0.02 Å. The couplings are therefore averaged, and then add up to: Ti +19.6 meV. In the model, parallel spins lie 6.2 meV per spin above this order, with the structure held.", "In the model this order is stable against every small turn, so no spiral, canting or other order lies lower. That is for the averaged couplings. With those that were calculated, a small turn lowers this order's energy markedly, so a canted state or another order may lie lower.", "In a classical Monte Carlo (UppASD) it orders at 54 K, against 76 K in mean field. Moments this small change their size as they turn, which the model leaves out, so the temperatures may be wrong by a factor of two or more. Couplings that oppose this order cancel 49% of those that favour it. The Monte Carlo's figure is sensitive to errors in that share.", "Magnons, by UppASD's linear spin-wave theory without anisotropy: their band is 107 meV wide, and long waves travel at 31 km/s in the fastest direction. The long waves' speed in the slowest direction couldn't be settled. The higher magnons would be broadened by the electrons' spin flips. The model holds these small moments at a fixed size, so its magnons may be far off.", "Since the couplings that were calculated leave this order far from stable, neither its ordering temperatures nor its magnons count as values.", "The response is on a k-mesh of 448 points, with a smearing of 0.1 eV.", "A metal's distant couplings converge slowly. In our test on 142 metals of up to 16 atoms, by the force theorem, a k-mesh 1.5 times as fine, with the couplings faded out by 36 Å, changed the mean-field temperature by a median 1%. It changed those stiffnesses and magnon speeds that we would give as values by a median 3%, and one in ten by over 14%, and it reversed the order's stability against small turns in 9 of the metals.", "The remaining notes are on the crystal's structure and ground state.", "Another structure of this formula, one from Alexandria in space group P6_3/mmc, lies 22 meV per atom below the crystal.", "DFT often gives a metal weak moments that the real one lacks, so this one's may not be real.", "In its magnetic order, a distortion shifts atoms by up to 0.01 Å, which is averaged out in the structure that is given."]}, "run_times": {"this_property": ["r²SCAN single point (12 atoms, 72 k-points, spin-polarised, light settings): 27 s on 4 vCPUs (Intel Xeon).", "r²SCAN single point with exchange couplings (12 atoms, 448 k-points, spin-polarised): 19 min on 16 vCPUs (Intel Xeon).", "UppASD, classical Heisenberg Monte Carlo temperature scan with the model's ground state and spin waves (4 spins and 2,068 couplings per cell, supercells of some thousands of spins): 12 min on 2 vCPUs (AMD EPYC).", "Together these used 5.5 vCPU-hours."]}}